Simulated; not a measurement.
{"formula": "Co3(AsO4)2", "space_group": "P2_1/c", "property": "effective masses", "method": {"name": "r²SCAN+U without spin–orbit coupling or phonons, as the bare bands' conductivity masses, averaged over each edge's carriers at 300 K", "program": "The DFT code and BoltzTraP2 26.3.1"}, "notes": ["A carrier's mass is the harmonic mean over directions.", "The distance to the next band is the least at one k-point, among the states within 0.1 eV of the edge.", "The moments are held in their order, which a real crystal may have lost at 300 K. Another order, even of nearly the same energy, can halve or double a heavy mass.", "Values are capped at 50 mₑ. A heavier mass is only rough, and the interpolation's noise can make it far too light.", "These masses can depend strongly on the U, and with the same U two codes differed by a quarter in one of our tests. Real carriers in such a crystal may hop as small polarons, which are left out.", "The remaining notes are on the crystal's structure and ground state.", "In our tests on oxides, the gap in r²SCAN with a U missed measured ones by 0.5 eV on average, and was about as often too wide as too narrow.", "r²SCAN+U can choose the wrong magnetic order, or give one to a crystal that really has none."], "caution": "Some of these results are doubtful; see the notes after them.", "values": {"electron_mass_mₑ": 0.4, "electron_masses_by_direction_mₑ": {"at 2° from c": 0.42, "across that direction": 0.39}, "electron_density_of_states_mass_mₑ": 0.39, "effective_density_of_conduction_states_at_300_K_per_cm3": 6.2e+18, "distance_to_the_next_conduction_band_of_its_spin_eV": 0.54, "hole_mass_mₑ": 21, "hole_masses_by_direction_mₑ": {"along b": 13, "at 23° from [10−1]": 20, "at 8° from [101]": "over 50"}, "hole_density_of_states_mass_mₑ": 13, "effective_density_of_valence_states_at_300_K_per_cm3": 1.1e+21, "distance_to_the_next_valence_band_of_its_spin_eV": 0.0}, "structure": {"cell": {"a": 5.835, "b": 9.711, "c": 10.34, "beta": 93.2}, "sites": [["Co", "4e", 0.1179, 0.1332, 0.4687], ["Co", "4e", 0.352, 0.1396, 0.2166], ["Co", "4e", 0.3541, 0.6224, 0.5578], ["As", "4e", 0.1287, 0.0538, 0.7967], ["As", "4e", 0.3649, 0.6557, 0.8812], ["O", "4e", 0.108, 0.0076, 0.1331], ["O", "4e", 0.1192, 0.0071, 0.6391], ["O", "4e", 0.1356, 0.2279, 0.8096], ["O", "4e", 0.1558, 0.729, 0.9655], ["O", "4e", 0.3652, 0.0175, 0.3816], ["O", "4e", 0.3734, 0.5131, 0.3767], ["O", "4e", 0.3824, 0.7219, 0.7304], ["O", "4e", 0.4022, 0.2419, 0.5467]], "relaxed_in": "r²SCAN+U (U = 2.3 eV on Co)", "starting_structure": "a calculated one from the Materials Project"}, "ground_state": {"method": "r²SCAN+U", "program": "dft", "energy_above_hull_meV_per_atom": 0, "magnetic_order": "antiferromagnetic"}, "notes_on_the_results": {"notes": ["Holes: 13.0 mₑ along b, 20.3 at 23° from [10−1] and 61 at 8° from [101], with a harmonic mean of 21.0. Their density-of-states mass, with all bands and valleys, is 12.5 mₑ. At the edge's own wavevector, the next band of its spin lies 0.05 eV lower. Among the states within 0.1 eV of the edge, that vertical distance falls to zero.", "The magnetic cell is twice as large as the crystal's primitive cell. That folds the bands, so the next band can be the same one, brought from another wavevector.", "A check of the slopes at some points suggests that the interpolation makes the holes about 12% too heavy."], "on_the_method": {"known_error": "We have no test on magnets or on bands as narrow as its holes', whose masses depend strongly on the functional and the U, and whose real carriers often hop as small polarons."}}, "run_times": {"this_property": ["r²SCAN+U single point with band energies, 13 runs (104 atoms, 36 k-points, spin-polarised): from 77 s (bands at 1 k-point) to 9.0 min (bands at 108 k-points) on 16 vCPUs (AMD EPYC), summing to 77 min.", "BoltzTraP2, band interpolation and Boltzmann transport (104 atoms, 42 bands, 306 irreducible k-points): 13 s on 4 vCPUs (Intel Xeon).", "Together these used 20 vCPU-hours."]}}